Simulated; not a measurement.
{"formula": "CaBi2Ta2O9", "space_group": "Cmc2_1", "property": "point defect", "of": {"defect": "N on O's site", "site": ["O", "8b", 0.0858, 0.4483, 0.1515]}, "method": {"name": "HSE06 supercell at one k-point, with the atoms held where r²SCAN left them after a search in PBEsol, and corrected for its size", "program": "VASP 6.6.1, with our DFT code for the band gap and the permittivities, and pydefect 0.10.1 for the correction", "known_error": "Only two deep acceptors' levels were checked, which were 0.06 and 0.13 eV deeper than measured."}, "notes": ["Only the nearest neighbours are listed, so longer bonds may be left out.", "The remaining notes are on the crystal's structure and ground state.", "With spin–orbit coupling a gap in r²SCAN is usually too narrow, so it needn't be nearer the real one than the gap without."], "caution": "Some of these results are doubtful; see the notes after them.", "values": {"host_band_gap_eV": 4.25, "stable_charges": null, "transition_levels": [{"charges": "+3/+2", "above_valence_band_eV": 0.34, "below_conduction_band_eV": 3.91}, {"charges": "+2/-1", "above_valence_band_eV": null, "below_conduction_band_eV": null}]}, "structure": {"cell": {"a": 25.101, "b": 5.435, "c": 5.491}, "sites": [["Ca", "4a", 0, 0.2447, 0], ["Bi", "8b", 0.1989, 0.2213, 0.0418], ["Ta", "8b", 0.0815, 0.2525, 0.4659], ["O", "4a", 0, 0.3274, 0.4297], ["O", "8b", 0.0615, 0.0371, 0.7342], ["O", "8b", 0.0858, 0.4483, 0.1515], ["O", "8b", 0.1543, 0.1722, 0.4522], ["O", "8b", 0.251, 0.484, 0.2635]], "relaxed_in": "r²SCAN", "starting_structure": "a measured one from the Crystallography Open Database"}, "ground_state": {"method": "r²SCAN", "program": "our DFT code", "energy_above_hull_meV_per_atom": 0, "magnetic_order": "none"}, "notes_on_the_results": {"notes": ["Charges from +3 to −1 were calculated, in a supercell of 112 atoms whose images lie 11.0 Å apart. There, at one mean-value k-point, away from Γ, VASP relaxed 20 defect structures with PBEsol, and then, with r²SCAN, the best at each charge that the defect held. A relaxation stops, often at its first step in the second functional, once it is predicted to gain under 4 meV more in the first or 8 meV in the second, and that gain is counted. One that runs out of steps may have up to 50 meV left. The size correction (after Kumagai and Oba) uses a static permittivity of 55 to 68 by axis. Of three sites it is on the one that is lowest at a charge of −1, by 0.06 and 0.37 eV in PBEsol. Its other charges were started only there, and on another site its levels may differ. Of the five sites that O has, only three were calculated.", "VASP then ran HSE06 on five of the defect's structures and on the perfect cell, with the atoms held. Those are the states that were stable in r²SCAN or might become so, and the hybrid hasn't tested any other charge. The valence-band top is the perfect cell's highest level, moved by r²SCAN's step from its k-point to the true top, and the gap of 4.3 eV is HSE06's by our DFT code. These values leave out spin–orbit coupling, which narrows the ground state's gap by 0.15 eV.", "The study in r²SCAN has these doubts. The closed shell at a charge of +1 came out unstable beside a stable open one, from whose structure it wasn't started. So a lower form or spin of it may have been missed, and its energy and levels aren't settled. The hybrid ran only on its structures, so a level beside a charge of +1 isn't settled here either.", "As the Fermi level rises through the gap, the defect's charge seems to go from +3 to +2, then −1. (+3/+2) lies 0.34 eV above the valence-band top and 3.91 eV below the conduction-band bottom. (+2/−1) isn't settled, and came out 1.51 eV above the valence-band top and 2.74 eV below the conduction-band bottom. It takes more than one electron at once (negative U), and there the charge +1 lies 0.16 eV higher and 0 lies 0.23 eV higher.", "Counting from the valence-band top, the study from r²SCAN's energies, in the same gap, has (+3/+2) at 0.45 eV; (+2/−1) at 1.46 eV. Not all of that study's levels are settled.", "At a charge of −1, it has 2 Ta at 1.90 to 1.95 Å, where O had 2 Ta at 1.92 to 2.03 Å. At a charge of +2, with one unpaired electron and 62% of the atoms' spin on one N, it has 1 O at 1.38 Å and 1 Ta at 2.10 Å, where O had 2 Ta at 1.92 to 2.03 Å (of which 1 Ta is now 2.19 Å away), and lies 0.5 Å off the site, and one O atom has moved 1.0 Å towards the defect's site. At a charge of +3, it has 1 O at 1.29 Å and 1 Ta at 2.15 Å, where O had 2 Ta at 1.92 to 2.03 Å (of which 1 Ta is now 2.26 Å away), and lies 0.5 Å off the site, and one O atom has moved 1.1 Å towards the defect's site.", "At a charge of +3, HSE06 leaves a force of 2.0 eV/Å, net of any in the perfect cell, on an atom, so that state might gain up to some tenths of an eV by relaxing.", "In the study in r²SCAN, the last hole at a charge of +3 is bound hardly more deeply, if at all, than one that traps itself in the perfect crystal, which gains 0.53 eV with its self-interaction avoided. So it may belong or pass to the host, and that charge may not be stable. In such a compound of Bi and Ta, HSE06's gap may be too wide as well as too narrow, and the levels' depths err with it.", "The remaining notes are on the crystal's structure and ground state.", "Learned potentials relaxed some other structures of this formula and put them higher, and DFT didn't calculate them, so one may still be lower.", "Without spin–orbit coupling, a wide gap in r²SCAN of an oxide of Bi is typically within about 10% of the measured edge of absorption."]}, "run_times": {"this_property": ["Our DFT code, r²SCAN single point (28 atoms, 36 k-points): 22 s on 4 vCPUs (AMD EPYC).", "Our DFT code, HSE06 single point with band energies (28 atoms, 20 k-points, bands at 2 k-points): 2.3 min on 16 vCPUs (AMD EPYC).", "Our DFT code, r²SCAN single point with band energies (28 atoms, 72 k-points, bands at 4 k-points): 21 s on 16 vCPUs (AMD EPYC).", "Our DFT code, r²SCAN DFPT Γ-point phonons, permittivity and Born charges with their ground state (28 atoms, 36 k-points, further k-points of its own for the field's response): 5.5 min on 4 vCPUs (Intel Xeon 6975P-C).", "Our DFT code, r²SCAN DFPT Γ-point phonons with their ground state (28 atoms, 100 k-points): 2.7 min on 16 vCPUs (AMD EPYC).", "pydefect, finite-size charge corrections, 25 runs: 2 to 3 s each on 4 vCPUs (AMD EPYC), summing to 52 s.", "Its runs, timed or not, include those on the perfect crystal, and the semilocal search for the defect's structures."]}}